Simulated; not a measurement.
{"formula": "V2NiPd", "space_group": "P4/mmm", "property": "magnetocrystalline anisotropy and orbital moments", "method": {"name": "r²SCAN with spin–orbit coupling, in the projected form, by second variation, summed by tetrahedra", "program": "dft", "known_error": "On 20 ferromagnetic metals in our tests, given their measured structures and orders, it had the measured easy direction for 16 and the anisotropy constant within a factor of two for 10, but another order can reverse its sign. r²SCAN has no unique form for spins that can tilt. On 60 random magnets with small cells, in the DFT code but with smearing, older PAW data and coarser k-meshes, the spin–orbit part in its multicollinear form, which we trust less, differed from the projected form's by a median of 21%, and had the other sign for 6. In the projected form, second variation came within 10% of self-consistent runs for 56 of the 58 of those that had both."}, "notes": ["In the calculated order, spins are opposed in all of the V–V pairs at 2.63 Å and in none at 3.50 Å. The real crystal's pattern can be another.", "The anisotropy is for 0 K, and includes the dipolar energy. We haven't tested the orbital moments against measurements.", "The remaining notes are on the crystal's structure and ground state.", "r²SCAN can give a metal moments that are too large, or that the real one lacks, and can choose the wrong order."], "caution": "Some of these results are doubtful; see the notes after them.", "values": {"anisotropy_constant_MJ_per_m3": 0.034, "anisotropy_energy_meV_per_magnetic_atom": 0.0055, "easy_axis": "c", "direction_is_clear_of_the_k_point_error": true, "orbital_moments_μB": {"spins along c": {"V": -0.012}, "spins along a": {"V": -0.007}}}, "structure": {"cell": {"a": 2.634, "c": 7.485}, "sites": [["V", "2g", 0, 0, 0.2341], ["Ni", "1c", 0.5, 0.5, 0], ["Pd", "1d", 0.5, 0.5, 0.5]], "relaxed_in": "r²SCAN", "starting_structure": "a calculated one from the Alexandria database"}, "ground_state": {"method": "r²SCAN", "program": "dft", "energy_above_hull_meV_per_atom": 64, "magnetic_order": "antiferromagnetic"}, "notes_on_the_results": {"notes": ["Spin–orbit coupling is added to the collinear state by second variation. In r²SCAN the spin moments within atomic spheres are V ±0.99 μB.", "The easy axis is c. Spins at right angles to it, along a, cost 0.0055 meV per magnetic atom more, so K = 0.0339 MJ/m³, to within about 0.0126 from the k-points and how they are summed.", "In meV per magnetic atom, the energy along a less that along c is made of −0.0034 from spin–orbit coupling in second variation with smearing, +0.0004 from removing the smearing and +0.0085 from the dipolar fields between the atoms (without a sample's shape). Half the change in each element's spin–orbit energy is V +0.0075, Ni −0.0147, Pd +0.0025. That splits what two elements cause together equally between them, and would add up to the first part if second order were exact.", "Orbital moments are means over a site's atoms, projected on orthogonalised (Löwdin) atomic orbitals, in second variation, and positive where parallel to the atom's spin.", "The elements' parts nearly cancel, so second variation may be far off a self-consistent result.", "The dipolar part is summed over the spin density of the run without spin–orbit coupling. It leaves out each atom's field on itself, taking an atom to be all the points that lie nearest to it. With touching spheres as the atoms, it would be +0.0087 meV per magnetic atom, in place of +0.0085.", "In its projected form, r²SCAN sees the spin density only along the direction that is being tested, so a tilt of the spins away from that direction has no exchange field.", "The finest k-mesh has 3,456 points. The directions' energies are summed on it by tetrahedra, which have no smearing but converge more slowly with the k-mesh. The density, the spin and orbital moments and the elements' shares have a Gaussian smearing of 0.1 eV. The PAW data and the cutoff, of 528 eV, are the defaults of the DFT code."]}, "run_times": {"this_property": ["r²SCAN single point (8 atoms, 432 k-points, spin-polarised): 32 s on 4 vCPUs (Intel Xeon).", "NumPy and SciPy, dipolar sum over the spin density: 4 s on 4 vCPUs (Intel Xeon).", "r²SCAN single point with force-theorem magnetic anisotropy, continued from the converged state (8 atoms, 432 k-points, 3,456-point k-mesh for the non-self-consistent bands, spin-polarised): 4.6 min on 4 vCPUs (Intel Xeon).", "Together these used 21 vCPU-minutes."]}}